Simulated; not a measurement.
{"material": "MoTe₂ on MoSe₂", "family": "stacked monolayers of transition-metal dichalcogenides", "design": {"first": "MoSe2", "second": "MoTe2"}, "what": "The band offsets of one monolayer on another. The barrier for an electron is the second sheet's conduction edge less the first's, and for a hole the first's valence edge less the second's. Where a sheet's two faces are of different elements, the one named last faces the other sheet. A polar sheet's free structure may be given either way up. No sheet's stability was tested. Structures are Cartesian, in Å.", "method": "Each free sheet is relaxed in r²SCAN+rVV10 within its structure type, after a rough relaxation in PBEsol. Its band edges against the vacuum are HSE06's, with r²SCAN's shift by spin–orbit coupling. A slightly strained common cell, relaxed in r²SCAN+rVV10, adds the dipole that joining makes. It stands for a twisted or incommensurate stack, on which the spacing and binding depend. The sheets' mixing of states and screening of each other are left out, as are excitons, and an alloy is one ordered cell. All is in VASP, without spin polarisation.", "check_against_measurements": {"summary": "Five measured barriers for electrons, all between dichalcogenides of Mo, W or Pt, were missed by 0.07 eV on average, and the difference between two that share a sheet by 0.13 eV, against 0.29 for predicting no change. Three are differences of excitons' energies that neglect their binding, so are probably too small (Baranowski 2017, Catanzaro 2023, Zhao 2024), one is converted from a valence offset (Li 2021, with Goryca 2019's gaps), and the only one from tunnelling spectra was missed by 0.26 eV (Zhang 2025). No polar sheet, no sheet of Zr, Hf or Pd, and no gap or binding energy was checked.", "properties": {"barrier for electrons": {"bar": "missed, with only five measured junctions and four independent changes, where it asks for six of each (their error in a change was 0.13 eV, against 0.29 for predicting none)", "least_change_taken_as_resolved": "0.3 eV"}}, "failed": {"barrier for holes": "an error in a change of 1.12 eV, against a bar of 0.35 and 1.07 for predicting no change, mostly through three doubtful measurements among nine"}}, "caution": "Some of these results are doubtful; see the notes after them.", "first": {"name": "MoSe2", "formula": "MoSe2", "structure_type": "trigonal prisms, like MoS₂", "edges_against_the_facing_vacuum_eV": {"r2SCAN": {"valence": -5.551, "conduction": -3.987}, "HSE06": {"valence": -5.744, "conduction": -3.84}, "HSE06_with_spin_orbit_shift": {"valence": -5.643, "conduction": -3.849}}, "edges_in_this_cell's_zone": ["K", "K"], "gap_eV": 1.795, "least_direct_gap_eV": 1.795, "vacuum_rise_from_far_to_facing_side_eV": 0.0, "before_relaxing": {"symbols": ["Se", "Mo", "Se"], "cell": [[3.3536, 0.0, 0.0], [-1.6768, 2.904303, 0.0], [0.0, 0.0, 17.349461]], "positions": [[-0.0, 1.936202, 7.0], [0.0, 0.0, 8.674731], [-0.0, 1.936202, 10.349461]]}, "relaxed": {"symbols": ["Se", "Mo", "Se"], "cell": [[3.307754, 0.0, 0.0], [-1.653877, 2.864599, 0.0], [0.0, 0.0, 17.318361]], "positions": [[-0.0, 1.909733, 7.0], [-0.0, 0.0, 8.65918], [-0.0, 1.909733, 10.318361]]}}, "second": {"name": "MoTe2", "formula": "MoTe2", "structure_type": "trigonal prisms, like MoS₂", "edges_against_the_facing_vacuum_eV": {"r2SCAN": {"valence": -5.036, "conduction": -3.867}, "HSE06": {"valence": -5.216, "conduction": -3.713}, "HSE06_with_spin_orbit_shift": {"valence": -5.084, "conduction": -3.716}}, "edges_in_this_cell's_zone": ["K", "K"], "gap_eV": 1.367, "least_direct_gap_eV": 1.367, "vacuum_rise_from_far_to_facing_side_eV": 0.0, "before_relaxing": {"symbols": ["Te", "Mo", "Te"], "cell": [[3.5894, 0.0, 0.0], [-1.7947, 3.108512, 0.0], [0.0, 0.0, 17.58497]], "positions": [[0.0, 2.072341, 7.0], [0.0, 0.0, 8.792485], [0.0, 2.072341, 10.58497]]}, "relaxed": {"symbols": ["Te", "Mo", "Te"], "cell": [[3.542262, 0.0, 0.0], [-1.771131, 3.067689, 0.0], [0.0, 0.0, 17.591053]], "positions": [[-0.0, 2.045126, 7.0], [-0.0, 0.0, 8.795526], [-0.0, 2.045126, 10.591053]]}}, "alignment": "type II, with electrons in MoSe₂ and holes in MoTe₂, 1.32 eV apart", "barriers_from_first_into_second_eV": {"electron": 0.045, "hole": -0.473}, "stack": {"principal_strains": [[0.0145, 0.0145], [-0.0139, -0.0139]], "spacing_A": 3.699, "rigid_binding_meV_per_A2": 17.28, "rise_of_second_sheet_by_the_dipole_eV": -0.087, "before_relaxing": {"symbols": ["Se", "Mo", "Se", "Se", "Mo", "Se", "Se", "Mo", "Se", "Se", "Mo", "Se", "Se", "Mo", "Se", "Se", "Mo", "Se", "Se", "Mo", "Se", "Se", "Mo", "Se", "Se", "Mo", "Se", "Se", "Mo", "Se", "Se", "Mo", "Se", "Se", "Mo", "Se", "Se", "Mo", "Se", "Te", "Mo", "Te", "Te", "Mo", "Te", "Te", "Mo", "Te", "Te", "Mo", "Te", "Te", "Mo", "Te", "Te", "Mo", "Te", "Te", "Mo", "Te", "Te", "Mo", "Te", "Te", "Mo", "Te", "Te", "Mo", "Te", "Te", "Mo", "Te", "Te", "Mo", "Te"], "cell": [[12.099742, 0.0, 0.0], [6.049871, 10.478684, 0.0], [0.0, 0.0, 24.338414]], "positions": [[10.703618, 8.32921, 7.0], [9.307494, 9.672632, 8.65918], [10.703618, 8.32921, 10.318361], [13.961241, 7.523158, 7.0], [12.565117, 8.866579, 8.65918], [13.961241, 7.523158, 10.318361], [5.119122, 6.717105, 7.0], [15.82274, 8.060526, 8.65918], [5.119122, 6.717105, 10.318361], [8.376745, 5.911052, 7.0], [6.980621, 7.254474, 8.65918], [8.376745, 5.911052, 10.318361], [11.634368, 5.105, 7.0], [10.238243, 6.448421, 8.65918], [11.634368, 5.105, 10.318361], [2.792248, 4.298947, 7.0], [13.495866, 5.642368, 8.65918], [2.792248, 4.298947, 10.318361], [6.049871, 3.492894, 7.0], [4.653747, 4.836316, 8.65918], [6.049871, 3.492894, 10.318361], [9.307494, 2.686842, 7.0], [7.91137, 4.030263, 8.65918], [9.307494, 2.686842, 10.318361], [12.565117, 1.880789, 7.0], [11.168993, 3.224211, 8.65918], [12.565117, 1.880789, 10.318361], [3.722998, 1.074737, 7.0], [2.326874, 2.418158, 8.65918], [3.722998, 1.074737, 10.318361], [6.980621, 0.268684, 7.0], [5.584496, 1.612105, 8.65918], [6.980621, 0.268684, 10.318361], [16.288115, 9.941316, 7.0], [8.842119, 0.806053, 8.65918], [16.288115, 9.941316, 10.318361], [7.445996, 9.135263, 7.0], [0.0, 0.0, 8.65918], [7.445996, 9.135263, 10.318361], [14.426366, 7.155789, 17.338414], [15.434678, 8.902237, 15.542888], [14.426366, 7.155789, 13.747361], [11.40143, 5.409342, 17.338414], [12.409742, 7.155789, 15.542888], [11.40143, 5.409342, 13.747361], [11.40143, 1.916447, 17.338414], [12.409742, 3.662895, 15.542888], [11.40143, 1.916447, 13.747361], [8.376495, 7.155789, 17.338414], [9.384807, 8.902237, 15.542888], [8.376495, 7.155789, 13.747361], [8.376495, 3.662895, 17.338414], [9.384807, 5.409342, 15.542888], [8.376495, 3.662895, 13.747361], [8.376495, 0.17, 17.338414], [9.384807, 1.916447, 15.542888], [8.376495, 0.17, 13.747361], [5.351559, 5.409342, 17.338414], [6.359871, 7.155789, 15.542888], [5.351559, 5.409342, 13.747361], [5.351559, 1.916447, 17.338414], [6.359871, 3.662895, 15.542888], [5.351559, 1.916447, 13.747361], [11.40143, 8.902237, 17.338414], [6.359871, 0.17, 15.542888], [11.40143, 8.902237, 13.747361], [2.326624, 3.662895, 17.338414], [3.334936, 5.409342, 15.542888], [2.326624, 3.662895, 13.747361], [2.326624, 0.17, 17.338414], [3.334936, 1.916447, 15.542888], [2.326624, 0.17, 13.747361], [5.351559, 8.902237, 17.338414], [0.31, 0.17, 15.542888], [5.351559, 8.902237, 13.747361]]}, "relaxed": {"symbols": ["Se", "Mo", "Se", "Se", "Mo", "Se", "Se", "Mo", "Se", "Se", "Mo", "Se", "Se", "Mo", "Se", "Se", "Mo", "Se", "Se", "Mo", "Se", "Se", "Mo", "Se", "Se", "Mo", "Se", "Se", "Mo", "Se", "Se", "Mo", "Se", "Se", "Mo", "Se", "Se", "Mo", "Se", "Te", "Mo", "Te", "Te", "Mo", "Te", "Te", "Mo", "Te", "Te", "Mo", "Te", "Te", "Mo", "Te", "Te", "Mo", "Te", "Te", "Mo", "Te", "Te", "Mo", "Te", "Te", "Mo", "Te", "Te", "Mo", "Te", "Te", "Mo", "Te", "Te", "Mo", "Te"], "cell": [[12.099742, 0.0, 0.0], [6.049871, 10.478684, 0.0], [0.0, 0.0, 24.613157]], "positions": [[10.702685, 8.330046, 7.000423], [9.306347, 9.673102, 8.644015], [10.700219, 8.327494, 10.283796], [13.962311, 7.523442, 7.00015], [12.563449, 8.867212, 8.642036], [13.958623, 7.525796, 10.280594], [5.119168, 6.71742, 7.000598], [15.822846, 8.061446, 8.643227], [5.118714, 6.719072, 10.287863], [8.376542, 5.910958, 7.000714], [6.980964, 7.25438, 8.644296], [8.376814, 5.906559, 10.287545], [11.634065, 5.103895, 7.0], [10.237674, 6.447455, 8.641893], [11.635711, 5.101651, 10.278855], [2.792613, 4.298897, 7.000335], [13.496374, 5.642725, 8.640687], [2.795888, 4.302365, 10.283173], [6.049957, 3.492985, 7.001095], [4.655261, 4.8375, 8.64293], [6.05131, 3.493344, 10.292315], [9.307775, 2.686704, 7.000652], [7.911928, 4.029102, 8.643411], [9.30842, 2.684191, 10.288952], [12.565199, 1.880648, 7.000594], [11.169645, 3.222411, 8.642252], [12.568914, 1.881213, 10.286637], [3.722809, 1.074589, 7.000746], [2.327866, 2.418768, 8.643001], [3.7243, 1.076341, 10.289824], [6.980524, 0.26895, 7.000843], [5.584015, 1.612877, 8.643647], [6.977362, 0.269832, 10.289786], [16.288183, 9.941217, 7.000817], [8.841442, 0.805459, 8.643651], [16.285986, 9.942906, 10.289279], [7.445967, 9.135258, 7.000866], [0.000133, -0.000335, 8.644603], [7.445839, 9.134196, 10.289905], [14.426298, 7.155779, 17.613157], [15.435874, 8.902676, 15.79967], [14.429365, 7.153189, 13.990538], [11.401483, 5.409416, 17.613046], [12.410422, 7.156544, 15.801298], [11.399267, 5.411648, 13.992269], [11.401345, 1.916403, 17.612916], [12.408839, 3.662368, 15.800758], [11.397017, 1.917169, 13.985226], [8.376261, 7.155872, 17.612884], [9.385167, 8.902849, 15.799274], [8.376793, 7.158324, 13.984701], [8.376405, 3.663086, 17.61291], [9.383155, 5.41023, 15.800421], [8.373709, 3.664479, 13.983012], [8.376719, 0.170039, 17.612742], [9.384148, 1.917358, 15.799809], [8.3779, 0.170931, 13.983282], [5.351577, 5.409428, 17.612731], [6.359529, 7.155612, 15.798834], [5.351833, 5.405448, 13.983819], [5.351393, 1.916361, 17.612915], [6.359413, 3.662372, 15.800033], [5.352614, 1.915857, 13.981433], [11.401378, 8.902314, 17.613001], [6.361123, 0.170761, 15.800174], [11.405504, 8.905407, 13.987307], [2.32649, 3.662893, 17.613053], [3.335243, 5.407768, 15.800649], [2.324609, 3.659091, 13.988524], [2.326652, 0.169917, 17.612615], [3.335295, 1.915153, 15.799777], [2.326621, 0.170609, 13.983128], [5.351542, 8.902386, 17.612735], [0.309788, 0.16986, 15.79844], [5.352374, 8.900692, 13.983119]]}}, "notes_on_the_results": {"warnings": ["One barrier is too near zero for this method to settle the type of alignment."]}, "run_times": ["r²SCAN+rVV10 relaxation of a free sheet in VASP, on 10×10 k-points (3 atoms): 293 s on 16 vCPUs (Intel Xeon).", "r²SCAN and HSE06 bands of a free sheet in VASP, on 18×18 k-points, 2 runs (3 atoms): 258 to 262 s each on 16 vCPUs (Intel Xeon).", "r²SCAN bands of a free sheet with spin–orbit coupling in VASP, on 36×36 k-points, 2 runs (3 atoms): 440 to 449 s each on 16 vCPUs (Intel Xeon).", "r²SCAN+rVV10 relaxation of a free sheet in VASP, on 9×9 k-points (3 atoms): 271 s on 16 vCPUs (Intel Xeon).", "r²SCAN+rVV10 search for the stack's spacing in VASP, on 2×2 k-points (75 atoms): 1,090 s on 60 vCPUs (Intel Xeon).", "r²SCAN+rVV10 relaxation of the stack in VASP, on 2×2 k-points (75 atoms): 973 s on 60 vCPUs (Intel Xeon).", "r²SCAN+rVV10 energy and dipole of the stack in VASP, on 2×2 k-points (75 atoms): 1,490 s on 60 vCPUs (Intel Xeon).", "r²SCAN+rVV10 energy and dipole of the stack's lower sheet in VASP, on 2×2 k-points (39 atoms): 321 s on 60 vCPUs (Intel Xeon).", "r²SCAN+rVV10 energy and dipole of the stack's upper sheet in VASP, on 2×2 k-points (36 atoms): 477 s on 60 vCPUs (AMD EPYC)."]}